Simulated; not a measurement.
{"property": "binding of a point defect to a dislocation", "host": "ZnSe", "host_structure": "zinc-blende", "dislocation": "30° Shockley partial", "burgers_vector": "1/6⟨112⟩, 2.31 Å long", "line": "⟨110⟩", "glide_plane": "{111}", "core": "Se core", "form": "a bonding that the learned potential proposed", "defect": "Cu in place of Zn", "series": ["Substitutes for Zn, and its vacancy, at the 30° Shockley partial (Se core) in ZnSe, by defect", "Cu in place of Zn at the dislocations of ZnSe, by dislocation"], "definition": "The defect's energy in the perfect crystal less that at its best place found at the core, each over the same cell without it, so that a positive value means attraction. The defect is defined by the atoms added and removed, and may take any shape. The main value has the Fermi level at the middle of each method's own gap, and on each side the charge that HSE06 makes stable there, among those found. The cores' own bands keep their filling.", "cell": "A periodic cell of 576 atoms, 16.0 Å long along the line, has two straight dislocations of opposite sign, joined by a ribbon of intrinsic stacking fault. Each lies 19 Å from the nearest other, and the cell was strained to cancel its mean stress, except along the line. The two cores are chemically unlike, and can carry opposite charges, which shifts each one's electrostatic potential. One dislocation takes the defect.", "method": "Plane-wave PAW DFT in our DFT code, at 0 K, with no vibrations or spin–orbit coupling. Every run has a cutoff of 330 eV (the middle of its fade, and below the program's default for many elements), with our DFT code's larger frozen core for Se, and Gaussian smearing of 0.01 eV. r²SCAN relaxed the structures, at its own lattice. The values in HSE06 and a dielectric-dependent r²SCAN hybrid (15.6% exact exchange, which is 1/ε∞ in r²SCAN) are single points on those. Each supercell's energy follows our DFT code's search for lower electronic states, magnetic ones included. The reference is a perfect supercell of 576 atoms with the same length along the line. Forces are under 0.02 eV/Å, at the k-point (¼, ¼, ¼). Charged cells have Kumagai and Oba's correction, with r²SCAN's static permittivity (a mean of 9.5), and the two cells are aligned by the potential at the atoms farthest from the cores. A charge counts only where our own test finds its carriers bound to the defect, and not spread through the cell or along a core. A carrier that only a hybrid's own relaxation would trap is missed.", "search": "At the core the learned potential PET-MAD made 62 relaxations, from unlike sites and from random leaps. At each charge of the main search another learned potential relaxed 42 starts. DFT relaxed 32 structures: the lowest of those and some sites picked for their strain or bonding, and at other charges its own lowest and some with a bond opened. The perfect crystal was searched likewise, with 7 in DFT.", "known_errors": "This kind of calculation missed its small check against measurements. In Si, r²SCAN binds neutral O 44% and neutral B 90% more strongly than measured, and neutral Au 53% more weakly, though measurements average over sites. A weaker check of sites, mostly against images of nitride alloys, passed with 9 of 10: in eight cases in GaN, AlN and diamond (four from one experiment) r²SCAN puts the solute on the observed side of the core, as its size alone would, and in GaN it picks the dislocation that gathers more Al, but not the one that gathers more Mg. Binding energies in other hosts, and the charge levels, are unchecked. In 15 repeats, a cell with 1.8 times the atoms changed r²SCAN's binding by 0.025 eV (3%) on average, and by up to 0.08 eV (20%) for a charged dopant in GaAs. In 5, a longer line changed it by 0.016 eV (1%) on average. In 29 random cases, two searches from different seeds, one twice as wide and neither with exchanges of atoms, gave main values within 0.05 eV in 25. For a vacancy and an interstitial in SiC they differed by 0.6 and 0.7 eV (19 and 66%). In 6 cases the energy at some charge differed by over 0.1 eV, so the other charges and the levels are less sure. On 67 bindings in 14 semiconductors, r²SCAN in VASP differed by 0.024 eV (2%) on average, and at most by 0.18 eV (43%), for Cu in InP. That leaves out five in which VASP ended in another spin state, and those in which it gave no value. In 58 tests of r²SCAN, PBEsol and RPBE on small cells, these settings gave forces within 0.5% of those at 600 eV with the default cores.", "doubts": ["A charged defect's binding here includes the electrostatic potential of a charged line, which depends on the distance to the other core, and in a real crystal on its screening.", "Some of these results are doubtful; see the notes after them."], "charge": {"at_the_core": 1, "in_the_perfect_crystal": -1}, "binding_energy_eV": {"r²SCAN": -0.13, "HSE06": 0.12, "dielectric-dependent r²SCAN hybrid": -0.08}, "agreement": "They disagree on the sign. They span 0.25 eV, or 227% of their mean size.", "by_charge": {"+3": {"r²SCAN at the core": "4 Se at 2.32–2.43 Å, 0.0 μB, but not stable while the clean core is neutral, so the core itself may hold these carriers", "r²SCAN in the perfect crystal": "leaves holes in a band"}, "+2": {"r²SCAN at the core": "4 Se at 2.34–2.45 Å, 1.0 μB, but not stable while the clean core is neutral, so the core itself may hold these carriers", "r²SCAN in the perfect crystal": "not calculated"}, "+1": {"r²SCAN at the core": "4 Se at 2.35–2.47 Å, 0.0 μB", "r²SCAN in the perfect crystal": "4 Se at 2.40–2.42 Å, 2.0 μB", "binding_eV": {"r²SCAN": 1.28}}, "0": {"r²SCAN at the core": "4 Se at 2.34–2.52 Å, 1.0 μB", "r²SCAN in the perfect crystal": "4 Se at 2.41 Å, 1.0 μB", "binding_eV": {"r²SCAN": 0.36, "HSE06": 0.44}}, "−1": {"r²SCAN at the core": "4 Se at 2.41–2.47 Å, 0.0 μB", "r²SCAN in the perfect crystal": "4 Se at 2.41 Å, 0.0 μB", "binding_eV": {"r²SCAN": -0.22, "HSE06": -0.23}}}, "charge_levels": {"about": "Transitions between the charges that count, in eV above the perfect crystal's valence edge, so with no shallow, hydrogen-like ones. HSE06 has only the charges that r²SCAN makes stable in or near its gap, at the core or in the crystal. The core's are given only within the window in which the clean core stays neutral, as judged by the clean array's bands and by opening or forming a bond to trap two carriers, with like trials of one. Here it's narrowed by a deeper trap, which separate runs found by relaxing a guest's charged form without the guest.", "r²SCAN": {"crystal's_gap": 1.88, "in_the_perfect_crystal": {"0/−1": 0.48}, "window": [0.73, 1.77], "at_the_core": {"+1/0": 0.9, "0/−1": 1.06}, "binding_eV_with_the_Fermi_level_at_the_window's_ends": [0.28, -0.22]}, "HSE06": {"crystal's_gap": 2.42, "in_the_perfect_crystal": {"0/−1": 0.64}, "window": [1.09, 2.31], "at_the_core": {"+1/−1": 1.38}, "binding_eV_with_the_Fermi_level_at_the_window's_ends": [0.36, -0.23]}}, "by_place": {"about": "r²SCAN's binding at each unlike place that it relaxed, with the charge −1 there and in the perfect crystal.", "columns": ["x from the core's middle (Å)", "y", "the clean site's volume (% over the crystal's)", "nearest atoms", "binding (eV)"], "rows": [[10.8, -9.3, 0.0, "4 Se at 2.41 Å", 0.01, "between the dislocations"], [2.1, 3.6, 4.1, "4 Se at 2.41–2.47 Å", -0.22], [2.2, 3.7, 1.6, "4 Se at 2.41–2.46 Å", -0.24], [-1.4, 3.6, 3.0, "4 Se at 2.41–2.47 Å", -0.27], [0.2, 0.5, -2.2, "4 Se at 2.38–2.43 Å", -0.34], [0.3, 0.4, -2.1, "4 Se at 2.35–2.49 Å", -0.69], [-0.8, 0.4, -2.2, "4 Se at 2.36–2.48 Å", -0.69]]}, "structures_in_r²SCAN": {"about": "Of the main states. Atoms are given in Å from the guest, with z along the line, and at the core y normal to {111}. The crystal's nearest neighbours are 2.45 Å apart. A Löwdin charge depends on its basis, and suits only a comparison of the two places.", "clean_core": {"period_ang": 8.01, "in_8.01_ang_of_line": {"rings_of_3_4_5_or_7_atoms": {"4": 1}, "atoms_without_their_four_usual_neighbours": {"Se bonded to 3 Zn": 2}}, "shortest_and_longest_bonds_ang": {"Zn–Se": [2.36, 2.58]}, "least_and_greatest_bond_angle_deg": [85, 134]}, "at_the_core": {"ang_from_the_core's_middle": 0.5, "side": "level with its middle", "clean_site's_Voronoi_volume_percent_over_the_crystal's": -2.2, "clean_site's_neighbours": {"Se": 4}, "electron's_potential_energy_at_the_clean_site_over_the_far_atoms'_eV": 0.67, "nearest_atoms": "4 Se at 2.35–2.47 Å", "ang_off_its_site": 1.37, "host_atoms_that_moved_over_0.3_bonds": 3, "Lowdin_charge_e": 0.69, "moment_added_to_the_cell_muB": 0.0, "charge_correction_eV": 0.08, "atoms": ["Cu 0.00 0.00 0.00", "Se -2.14 -0.92 -0.31", "Se 1.05 -0.78 1.98", "Se 1.17 -0.80 -1.95", "Se -0.40 2.39 -0.46", "Se -2.30 -0.96 -2.84", "Zn 1.87 3.27 -0.36", "Zn 3.30 0.04 1.91", "Zn -1.59 3.19 1.47", "Zn 1.24 -3.22 -1.81", "Zn -0.05 -0.01 -3.90", "Zn -0.13 0.01 3.97", "Zn 3.40 0.04 -2.10", "Zn -2.20 -3.33 0.34", "Zn 1.18 -3.19 2.20", "Se 3.12 2.50 1.67", "Se -0.40 2.46 3.55", "Zn -1.62 3.20 -2.46", "Zn -4.34 0.00 0.74"]}, "in_the_perfect_crystal": {"nearest_atoms": "4 Se at 2.41 Å", "ang_off_its_site": 0.0, "host_atoms_that_moved_over_0.3_bonds": 0, "Lowdin_charge_e": 0.65, "moment_added_to_the_cell_muB": 0.0, "charge_correction_eV": 0.08, "atoms": ["Cu 0.00 0.00 0.00", "Se -2.27 -0.80 0.00", "Se 0.00 2.41 0.00", "Se 1.14 -0.80 -1.96", "Se 1.14 -0.80 1.97", "Zn -3.44 -0.02 -1.96", "Zn -1.13 3.25 -1.96", "Zn -3.44 -0.02 1.96", "Zn 0.03 -0.02 -3.96", "Zn -2.31 -3.22 0.00", "Zn -1.13 3.25 1.96", "Zn 2.26 3.26 0.00", "Zn 1.16 -3.22 -2.01", "Zn 0.03 -0.02 3.97", "Zn 3.42 -0.02 -2.01", "Zn 1.16 -3.22 2.01", "Zn 3.42 -0.02 2.01"]}}, "notes_on_the_results": {"doubts": ["r²SCAN's value is between the two unlike charges that HSE06 makes stable. Between its own stable charges it's -0.10 eV.", "Atoms over two bonds from the defect moved by up to 1.2 Å, so the core has shifted or been rebuilt, and the value holds for one defect in each 16 Å of line."]}, "run_times": ["r²SCAN relaxation of the host alone in the dipole's cell, with a search for lower electronic states, in our DFT code (576 atoms): 45 s on one H100.", "a search of a defect's sites and shapes, with the learned potential PET-MAD, 2 runs (576 atoms): 188 s each on 16 vCPUs (AMD EPYC, Intel Xeon).", "r²SCAN relaxation of the defect in the dipole's cell, with a search for lower electronic states, in our DFT code, 32 runs (576 atoms): 58 to 474 s each on one H100.", "relaxations with a learned potential, and not DFT, 9 runs (576 atoms): 2 to 9 s each on one shared H100.", "r²SCAN relaxation of the host after the guest has left, in the dipole's cell, with a search for lower electronic states, in our DFT code, 7 runs (576 atoms): 54 to 75 s each on one H100.", "HSE06 single point of the defect in the dipole's cell, with a search for lower electronic states, in our DFT code, 5 runs (576 atoms): 123 to 332 s each on one H100.", "HSE06 single point of the host alone in the dipole's cell, with a search for lower electronic states, in our DFT code (576 atoms): 102 s on one H100.", "r²SCAN relaxation of carriers that the clean core traps, in the dipole's cell, with a search for lower electronic states, in our DFT code, 7 runs (576 atoms): 47 to 299 s each on one H100.", "HSE06 single point of carriers that the clean core traps, in the dipole's cell, with a search for lower electronic states, in our DFT code, 3 runs (576 atoms): 99 to 110 s each on one H100.", "dielectric-dependent r²SCAN hybrid single point of the defect in the dipole's cell, with a search for lower electronic states, in our DFT code (576 atoms): 181 s on one H100.", "dielectric-dependent r²SCAN hybrid single point of the host alone in the dipole's cell, with a search for lower electronic states, in our DFT code (576 atoms): 134 s on one H100.", "r²SCAN relaxation of the host alone in the perfect supercell, with a search for lower electronic states, in our DFT code (576 atoms): 46 s on one H100.", "r²SCAN relaxation of the defect in the perfect supercell, with a search for lower electronic states, in our DFT code, 7 runs (576 atoms): 55 to 300 s each on one H100.", "HSE06 single point of the defect in the perfect supercell, with a search for lower electronic states, in our DFT code, 3 runs (576 atoms): 122 to 579 s each on one H100.", "HSE06 single point of the host alone in the perfect supercell, with a search for lower electronic states, in our DFT code (576 atoms): 96 s on one H100.", "dielectric-dependent r²SCAN hybrid single point of the defect in the perfect supercell, with a search for lower electronic states, in our DFT code (576 atoms): 153 s on one H100.", "dielectric-dependent r²SCAN hybrid single point of the host alone in the perfect supercell, with a search for lower electronic states, in our DFT code (576 atoms): 143 s on one H100."]}